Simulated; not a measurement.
{"material": "amorphous Si₆₅Al₃₅ oxynitride with 22% N", "nominal_atomic_percent": {"Al": 13.24, "N": 13.68, "O": 48.5, "Si": 24.58}, "how_its_cells_were_made": "The learned potential PET-MAD-S 1.6 cooled 6 melts of about 100 atoms (starting temperature 3800 to 4100 K) at 85 to 90 K/ps, with its pressure corrected to DFT's, to 45% of their starting temperature, and then to 300 K in a few ps. VASP, in r²SCAN+rVV10 without spin, then relaxed each glass's atoms and volume at 0 K. Springs kept the hot anions from pairing. So fast a quench leaves more disorder than a real glass has, and the composition may really crystallise or unmix.", "cell": "Number 3 of 6. One cell's values scatter about the glass's.", "atoms_in_the_cell": {"Al": 12, "N": 14, "O": 47, "Si": 25}, "structure": {"method": "A learned potential's quench, last relaxed in r²SCAN+rVV10 by our DFT code.", "cubic_cell_side_angstrom": 10.555, "positions_angstrom": {"Al": [[10.15, 3.21, 2.63], [4.54, 3.51, 8.38], [10.12, 6.01, 8.43], [8.76, 0.31, 7.23], [8.68, 10.03, 4.69], [7.02, 1.75, 8.95], [6.0, 4.63, 5.79], [6.42, 8.89, 3.05], [1.18, 0.62, 8.41], [2.24, 10.24, 0.3], [0.93, 2.47, 0.46], [3.47, 5.76, 4.26]], "N": [[3.13, 7.12, 2.91], [2.93, 0.32, 7.73], [1.68, 10.05, 2.11], [2.79, 9.85, 4.92], [3.72, 0.73, 10.38], [4.53, 3.64, 10.18], [4.51, 9.74, 2.64], [5.84, 7.38, 2.37], [7.17, 3.4, 9.98], [1.41, 8.39, 6.93], [2.54, 1.96, 5.67], [3.01, 6.87, 5.73], [0.58, 2.21, 7.71], [3.62, 6.97, 8.56]], "O": [[7.53, 8.89, 4.27], [6.09, 4.77, 1.7], [0.43, 4.21, 1.31], [6.02, 2.89, 5.82], [7.35, 10.34, 8.12], [9.46, 4.47, 7.9], [5.41, 5.54, 4.29], [1.06, 3.15, 3.77], [5.2, 1.94, 1.52], [9.52, 4.04, 4.12], [5.86, 5.88, 9.88], [6.87, 10.25, 1.84], [2.05, 6.15, 0.16], [10.26, 10.18, 8.22], [9.85, 2.81, 10.02], [4.03, 7.97, 0.46], [5.31, 5.03, 7.47], [4.98, 0.49, 5.96], [1.93, 8.77, 9.92], [0.34, 6.85, 1.92], [7.43, 8.99, 10.22], [9.98, 5.93, 10.16], [1.25, 5.98, 8.02], [6.15, 1.16, 3.75], [6.36, 7.61, 8.08], [8.54, 3.04, 1.88], [2.97, 3.51, 7.81], [7.87, 5.9, 3.33], [1.17, 4.23, 6.07], [7.93, 1.08, 10.49], [7.62, 5.16, 5.84], [2.52, 2.74, 1.07], [7.76, 0.77, 5.67], [10.04, 6.02, 5.17], [9.46, 9.54, 6.16], [3.23, 1.4, 3.29], [5.31, 1.74, 8.4], [9.91, 0.1, 3.68], [1.52, 5.56, 3.8], [8.5, 1.97, 7.94], [3.52, 3.99, 4.15], [9.5, 9.9, 1.23], [0.98, 8.13, 4.17], [9.5, 7.57, 7.93], [5.11, 9.65, 8.9], [1.11, 0.88, 10.14], [0.09, 1.66, 1.83]], "Si": [[1.83, 2.98, 6.85], [0.05, 0.07, 2.25], [2.92, 10.33, 3.28], [2.61, 2.68, 4.12], [5.5, 0.64, 2.38], [8.03, 10.13, 0.63], [2.83, 7.42, 10.04], [6.22, 1.37, 5.36], [6.3, 5.86, 2.88], [2.1, 8.34, 5.37], [5.26, 6.43, 8.48], [10.37, 8.74, 7.32], [3.32, 0.5, 6.08], [8.63, 5.41, 4.67], [0.55, 5.76, 0.7], [4.23, 0.44, 8.82], [4.29, 7.94, 2.04], [5.94, 4.43, 0.09], [6.59, 9.05, 8.79], [0.47, 4.69, 4.72], [3.93, 2.3, 0.49], [9.77, 2.99, 8.3], [8.39, 2.76, 0.34], [2.35, 6.9, 7.33], [1.44, 7.04, 3.07]]}}, "density": {"method": "The volume that VASP's r²SCAN+rVV10 gave after the learned potential's quench.", "known_error": "It was 4% from the measured density (root mean square) in 45 oxide glasses and dense films.", "g_per_cm3": 2.79}, "thermal_conductivity": {"method": "Calculated by the harmonic theory of Allen and Feldman, in r²SCAN+rVV10 without spin, by our plane-wave PAW DFT code. That relaxed the cell's atoms again at its volume, to 0.003 eV/Å, and found its force constants by perturbation theory, at 500 eV and Γ. They were interpolated to 4×4×4 wavevectors, with the long-ranged forces of the Born charges. A mode's diffusivity sums its couplings to the others by the heat flux, and we gave that sum's delta function a Gaussian's standard deviation of 1.7 meV, which is four spacings of the lower half of the modes. The modes have Bose–Einstein statistics, and the structure is frozen at every temperature. Anharmonicity, the long free paths of sound waves, any electrons' heat and a film's interfaces are left out.", "known_error": "It usually reads low, and it failed its check on films. For about 55 bulk oxide glasses at room temperature, it gave a median 0.8 of the measured value, and 0.65 to 1.1 for eight in ten. About a quarter of those were measured as diffusivities, which we multiplied by our own heat capacities. For 19 oxide and nitride films the median was 0.8 too, but that range was 0.5 to 1.6, and it predicted the changes between one laboratory's films no better than assuming none. In–Zn and In–Ga–Zn oxides read 0.45 to 0.75, and no oxide of Hf or Zr could be checked. Other temperatures are nearly unchecked, and the cold values can be much lower still, as Si₃N₄'s was at 100 K.", "at_300_k_w_per_m_k": 1.1, "along_x_y_and_z_at_300_k_w_per_m_k": [1.1, 1.04, 1.17], "by_temperature_w_per_m_k": {"100 K": 0.458, "150 K": 0.696, "200 K": 0.872, "250 K": 1.0, "300 K": 1.1, "400 K": 1.24, "500 K": 1.32, "600 K": 1.37}}, "dielectric_response": {"method": "Perturbation theory in r²SCAN+rVV10 by our DFT code, on a shifted 2×2×2 mesh, with the ions' part from the harmonic modes at Γ. One soft mode can dominate that part in a cell.", "known_error": "These weren't themselves checked against measurements. In 356 oxide cells both constants were a median 2% above those of a method in VASP, whose static constant erred by about 25% against measured oxides. That one was 1.6 to 1.8 times too high for five of nine films with much La or Zr, and only 0.4 to 0.6 of the four highest measured constants, those of Nb₂O₅, SrTa₂O₆, LaLuO₃ and a bismuth borate.", "electronic_dielectric_constant": 2.8, "static_dielectric_constant": 6.12, "mean_born_charges_e": {"Al": 2.77, "N": -2.13, "O": -1.78, "Si": 3.2}}, "run_times": ["r²SCAN+rVV10 relaxation, perturbation theory with a field and Allen–Feldman sums in our DFT code (98 atoms): 322 s on 16 vCPUs (AMD EPYC)."]}